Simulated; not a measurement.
{"formula": "AgCuHgSiS4", "space_group": "I-4", "property": "point defect", "of": {"defect": "Al on Si's site"}, "method": {"name": "r²SCAN supercell at one k-point, searched from several starting structures in PBEsol, corrected for its size, and set against HSE06's band edges", "program": "VASP 6.6.1, with our DFT code for the band edges and the permittivity, and pydefect 0.10.1 for the correction", "known_error": "Twenty-four acceptors' levels were 0.26 eV from measured ones on average, and mostly too deep; formation energies were 0.5 eV off for Schottky and Frenkel pairs, nearly all in halides, and a like calculation of neutral oxygen vacancies was 0.8 eV off."}, "notes": ["Charges from +1 to −1 were calculated, in a supercell of 48 atoms whose images lie 10.3 Å apart. There, at one mean-value k-point, away from Γ, VASP relaxed nine defect structures with PBEsol, and then, with r²SCAN, the best at each charge that the defect held. A relaxation stops, often at its first step in the second functional, once it is predicted to gain under 4 meV more in the first or 8 meV in the second, and that gain is counted. One that runs out of steps may have up to 50 meV left. The size correction (after Kumagai and Oba) uses a static permittivity of 10.4 to 15.5 by axis.", "The remaining notes are on the crystal's structure and ground state.", "r²SCAN puts Cu's and Ag's filled d levels too high, so such a compound's gap is typically 0.6 to 1.1 eV too narrow, and can close."], "caution": "Some of these results are doubtful; see the notes after them.", "structure": {"cell": {"a": 5.574, "c": 10.657}, "sites": [["Ag", "2a", 0, 0, 0], ["Cu", "2b", 0, 0, 0.5], ["Hg", "2c", 0, 0.5, 0.25], ["Si", "2d", 0, 0.5, 0.75], ["S", "8g", 0.197, 0.2662, 0.6277]], "relaxed_in": "r²SCAN", "starting_structure": "a calculated one from the Open Quantum Materials Database"}, "values": {"host_band_gap_eV": 1.46, "stable_charges": [0, -1], "transition_levels": [{"charges": "0/-1", "above_valence_band_eV": 0.09, "below_conduction_band_eV": 1.37, "kind": "probably a shallow acceptor"}], "formation_energy_with_fermi_level_at_valence_band_top_eV": {"+1": 1.38, "0": 1.21, "-1": 1.3}, "formation_energy_with_fermi_level_in_mid_gap_eV": 0.57, "growth_for_these_energies": {"favours_the_defect": "most", "chemical_potentials_from_elements_at_0_K_eV": {"Al": -2.67, "Si": -1.4}, "in_equilibrium_with": ["the phases into which the crystal would decompose, in its place", "solid Ag₂HgSiS₄ (structure by analogy)", "solid Cu₂HgSiS₄ from the Materials Project", "solid HgS from the Materials Project", "solid AgAlS₂ from the Materials Project", "solid Cu₃SiS₄ from Alexandria"]}, "unpaired_electrons": {"0": 1, "-1": 0}}, "ground_state": {"method": "r²SCAN", "program": "our DFT code", "energy_above_hull_meV_per_atom": 7, "magnetic_order": "none"}, "notes_on_the_results": {"notes": ["Aligned by the mean electrostatic potential, HSE06's valence-band top lies 0.65 eV below r²SCAN's, and its conduction-band bottom 0.20 eV above r²SCAN's, whose gap is 0.62 eV with the supercell's settings. These values leave out spin–orbit coupling, which narrows the ground state's gap by 0.03 eV. Unless it is said below, a deep level stays put while those edges move, so its depth changes by that edge's shift.", "No positive state was found to be stable in the gap (though the crossing (+1/0) lies only 0.17 eV inside the valence band). At a charge of 0 the hole has a wide orbital made of the band's own states, so that hole's energy is counted from the valence-band top, and moves with it from r²SCAN to HSE06.", "At a charge of −1, it has 4 S at 2.24 Å, where Si had 4 S at 2.15 Å. At a charge of 0, with one unpaired electron and 43% of the atoms' spin on five Cu, it has 4 S at 2.25 Å, where Si had 4 S at 2.15 Å.", "At a charge of +1 it or the atoms near it can rearrange, but the best such structure that was found misses being stable by 0.17 eV where it comes nearest: it has 4 S at 2.18 to 2.27 Å, where Si had 4 S at 2.15 Å, and lies 0.4 Å off the site, and two S have formed a bond of 2.26 Å.", "These energies put the crystal 7 meV per atom above its competing phases of other formulas, which is within the functional's error, so it is taken as level with them, which narrows the chemical potentials' range or fixes them.", "With the Fermi level less than 0.16 eV below the conduction-band bottom its energy is below zero, so it would form until it had pushed the Fermi level back.", "The level (0/−1) is probably shallow, since nearly all of its depth is the correction for the cell's size. Only the nearest neighbours are listed, so longer bonds may be left out."]}, "run_times": {"this_property": ["Our DFT code, r²SCAN single point (8 atoms, 4×4×4 k-mesh): 6 s on 4 vCPUs (AMD EPYC).", "Our DFT code, HSE06 single point with band energies (8 atoms, 5×5×5 k-mesh, bands at 2 k-points): 60 s on 16 vCPUs (AMD EPYC).", "Our DFT code, r²SCAN single point with band energies (8 atoms, 128 k-points, bands at 4 k-points): 11 s on 4 vCPUs (AMD EPYC).", "Our DFT code, r²SCAN DFPT Γ-point phonons, permittivity and Born charges with their ground state (8 atoms, 245 k-points, 980-point k-mesh for the density and further k-points of its own for the field's response): 62 s on 16 vCPUs (AMD EPYC).", "pydefect, finite-size charge corrections, 8 runs: 2 s each on 4 vCPUs, summing to 16 s.", "Its runs, timed or not, include those on the perfect crystal, and any on an element, but not those behind its hull of competing phases."]}}